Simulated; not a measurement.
{"formula": "Na2HPO3", "space_group": "P2_1/c", "property": "spin–orbit splittings at the band edges", "method": {"name": "r²SCAN with spin–orbit coupling", "program": "dft", "known_error": "In our tests on 11 semiconductors with no atom heavier than tellurium, r²SCAN's split-off energies were typically 5% under the measured ones (in Carrier and Wei, arXiv:cond-mat/0403409), while its gaps are usually too narrow, and its spin splittings have had only one test against measurement (Sakano et al., arXiv:1205.3005)."}, "notes": ["The bands, and so the gap, were made self-consistent with spin–orbit coupling, with no atom moved.", "The crystal has an inversion, which with time reversal keeps every level twofold, so no band's spins are split.", "Coordinates of k are in the reciprocal axes of the conventional cell.", "The remaining notes are on the crystal's structure and ground state.", "The gap in r²SCAN is typically 20 to 30% too narrow, by our tests."], "structure": {"cell": {"a": 4.987, "b": 6.92, "c": 10.723, "beta": 115.47}, "sites": [["Na", "4e", 0.0258, 0.0615, 0.2552], ["Na", "4e", 0.381, 0.1957, 0.6056], ["H", "4e", 0.4246, 0.5692, 0.5864], ["P", "4e", 0.2573, 0.7383, 0.5729], ["O", "4e", 0.0117, 0.1851, 0.9017], ["O", "4e", 0.1694, 0.6902, 0.9252], ["O", "4e", 0.4631, 0.6232, 0.1846]], "relaxed_in": "r²SCAN", "starting_structure": "a calculated one from the Materials Project"}, "values": {"r²SCAN_gap_without_the_coupling_eV": 6.55, "r²SCAN_gap_with_the_coupling_eV": 6.55, "valence_top_at": "zone-boundary point k = (0.5, 0, 0)", "conduction_bottom_at": "Γ", "valence_spin_splitting_meV": 0, "valence_spin_splitting_coefficient_α_eV_Å": 0, "conduction_spin_splitting_meV": 0, "conduction_spin_splitting_coefficient_α_eV_Å": 0}, "ground_state": {"method": "r²SCAN", "program": "dft", "energy_above_hull_meV_per_atom": 0, "magnetic_order": "none"}, "notes_on_the_results": {"notes": ["Without the coupling, neither edge is a threefold level that lies clear of the other bands, so no split-off energy is given."]}, "run_times": {"this_property": ["r²SCAN+SOC single point with band energies (28 atoms, 30 k-points, with a search for the band edges over many further k-points): 20 s on 16 vCPUs (AMD EPYC)."]}}